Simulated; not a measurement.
{"formula": "Sr3CaTe4", "space_group": "Cmmm", "property": "Seebeck coefficient against doping and temperature", "of": {"carriers": "electrons"}, "method": {"name": "Boltzmann equation at a constant relaxation time, on r²SCAN's bands with spin–orbit coupling and without rVV10", "program": "The DFT code and BoltzTraP2 26.3.1", "known_error": "In our only tests with gaps over 1 eV in r²SCAN, on three oxides and TiCoSb, whose gaps reach 2.2 eV, it fell short of all 14 measured coefficients, typically by a third."}, "notes": ["BoltzTraP2 interpolated the bands from 229 k-points that symmetry leaves distinct, and misses further points near the edges by about 1 meV.", "Each mass is that of one parabolic band with as many electrons and the same conductivity or Seebeck coefficient.", "The values without an axis are for grains of all orientations side by side.", "While one sign of carrier conducts, the coefficient depends on how the relaxation time changes with energy, and not on its length. The second set of values has scattering in proportion to the density of states, which in doped crystals missed measurements by more, nearly always falling short, and sometimes had the wrong sign.", "The highest power factor is sought among the dopings of 10¹⁷ to 10²¹ per cm³ that give the coefficient the carriers' own sign, and leave the Fermi level within 0.5 eV of the gap.", "Doping only moves the Fermi level in the static crystal's bands, which is crude at 10²¹ per cm³. Phonon drag and polarons are left out, and whether the crystal can be so doped or so heated isn't calculated.", "The remaining notes are on the crystal's structure and ground state.", "The gap in r²SCAN+rVV10 is typically 20 to 30% too narrow, by our tests.", "With spin–orbit coupling a gap in r²SCAN+rVV10 is usually too narrow, so it needn't be nearer the real one than the gap without."], "caution": "Some of these results are doubtful; see the notes after them.", "values": {"net_doping_per_cm3": [1e+18, 1e+19, 1e+20, 1e+21], "seebeck_coefficient_microvolt_per_K": {"300 K": [-484, -289, -116, -29], "600 K": [-574, -377, -189, -58], "900 K": [-628, -430, -238, -85]}, "seebeck_coefficient_with_scattering_by_density_of_states_microvolt_per_K": {"300 K": [-431, -240, -83, -17], "600 K": [-524, -328, -146, -34], "900 K": [-577, -380, -191, -53]}, "seebeck_coefficient_by_axis_microvolt_per_K": {"a": {"300 K": [-486, -290, -117, -29], "600 K": [-575, -378, -189, -58], "900 K": [-628, -430, -238, -85]}, "b": {"300 K": [-481, -286, -116, -29], "600 K": [-573, -376, -188, -58], "900 K": [-627, -429, -237, -85]}, "c": {"300 K": [-486, -290, -117, -30], "600 K": [-575, -378, -190, -58], "900 K": [-629, -431, -238, -84]}}, "conductivity_over_relaxation_time_1e18_per_ohm_m_s": {"300 K": [0.076, 0.76, 7.5, 67], "600 K": [0.074, 0.74, 7.3, 67], "900 K": [0.072, 0.72, 7.2, 66]}, "conductivity_over_relaxation_time_by_axis_1e18_per_ohm_m_s": {"a": {"300 K": [0.075, 0.75, 7.5, 67], "600 K": [0.074, 0.74, 7.3, 67], "900 K": [0.072, 0.72, 7.1, 66]}, "b": {"300 K": [0.078, 0.78, 7.5, 66], "600 K": [0.075, 0.75, 7.4, 66], "900 K": [0.073, 0.73, 7.2, 66]}, "c": {"300 K": [0.075, 0.75, 7.5, 68], "600 K": [0.074, 0.74, 7.3, 67], "900 K": [0.072, 0.72, 7.1, 66]}}, "undoped_seebeck_coefficient_microvolt_per_K": {"900 K": -290}, "undoped_seebeck_coefficient_with_scattering_by_density_of_states_microvolt_per_K": {"900 K": -194}, "undoped_seebeck_coefficient_by_axis_microvolt_per_K": {"a": {"900 K": -287}, "b": {"900 K": -294}, "c": {"900 K": -288}}, "undoped_conductivity_over_relaxation_time_1e18_per_ohm_m_s": {"900 K": 0.00012}, "undoped_conductivity_over_relaxation_time_by_axis_1e18_per_ohm_m_s": {"a": {"900 K": 0.00012}, "b": {"900 K": 0.00012}, "c": {"900 K": 0.00012}}, "undoped_carriers_of_each_sign_per_cm3": {"900 K": 1000000000000000.0}, "fermi_level_above_the_conduction_band_bottom_eV": {"300 K": [-0.08, -0.01, 0.08, 0.37], "600 K": [-0.21, -0.09, 0.05, 0.36], "900 K": [-0.37, -0.19, 0.01, 0.35]}, "conductivity_mass_in_electron_masses": {"300 K": [0.37, 0.37, 0.38, 0.42], "600 K": [0.38, 0.38, 0.38, 0.42], "900 K": [0.39, 0.39, 0.39, 0.43]}, "seebeck_mass_in_electron_masses": {"300 K": [0.93, 0.93, 0.93, 0.98], "600 K": [0.94, 0.94, 0.94, 0.99], "900 K": [0.95, 0.95, 0.95, 0.99]}, "highest_power_factor_over_relaxation_time_1e10_W_per_m_K2_s": {"300 K": 10, "600 K": 28, "900 K": 51}, "doping_at_that_power_factor_per_cm3": {"300 K": 8e+19, "600 K": 2e+20, "900 K": 4e+20}, "seebeck_coefficient_at_that_power_factor_microvolt_per_K": {"300 K": -133, "600 K": -135, "900 K": -134}, "gap_of_these_bands_eV": 1.79}, "structure": {"cell": {"a": 9.32, "b": 13.178, "c": 4.659}, "sites": [["Sr", "2a", 0, 0, 0], ["Sr", "4f", 0.25, 0.25, 0.5], ["Ca", "2b", 0.5, 0, 0], ["Te", "4h", 0.2584, 0, 0.5], ["Te", "4i", 0, 0.2543, 0]], "relaxed_in": "r²SCAN+rVV10", "starting_structure": "a calculated one from the Alexandria database"}, "ground_state": {"method": "r²SCAN+rVV10", "program": "dft", "energy_above_hull_meV_per_atom": 8, "magnetic_order": "none"}, "notes_on_the_results": {"notes": ["The bands have a gap of 1.79 eV, against a gap of 2.06 eV without spin–orbit coupling.", "Within 0.3 eV of their bottom, the conduction bands have minima at the zone-boundary point k = (0, 1, 0.5) (one valley, shared by 2 bands) and at Γ (one valley, 0.01 eV higher). Here k is in the reciprocal axes of the conventional cell. Valleys with a barrier of under 15 meV between them count as one.", "The undoped values hang on the gap, and the coefficient above all on the assumption that electrons and holes have the same relaxation time. At 900 K they hold only for a perfect crystal, since a real one's defects can outnumber so few carriers. At 900 K the coefficient can be tens of μV/K off, since the sums count no state over 18 kT from the Fermi level. At 300 and 600 K the gap is too wide for the sums to give them."]}, "run_times": {"this_property": ["r²SCAN single point, 2 runs (8 atoms): 9 s (32 k-points) and 17 s (128 k-points) on 4 vCPUs (AMD EPYC).", "r²SCAN single point with band energies, 2 runs (8 atoms, 32 k-points): 12 s (bands at 22 k-points) and 26 s (bands at 79 k-points) on 4 vCPUs (AMD EPYC).", "r²SCAN+SOC single point with band energies, 4 runs (8 atoms, 32 k-points): from 8 s (bands at 33 k-points) to 17 s (bands at 100 k-points) on 16 vCPUs, summing to 51 s.", "BoltzTraP2, band interpolation and Boltzmann transport (8 atoms, 8 bands, 229 irreducible k-points): 8 s on 4 vCPUs (AMD EPYC).", "BoltzTraP2, band interpolation and search for valleys (8 atoms, 8 bands, 229 irreducible k-points): 5 s on 4 vCPUs (AMD EPYC).", "Together these used 19 vCPU-minutes."]}}